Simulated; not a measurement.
{"formula": "VPO4·2H2O", "space_group": "P2_1/c", "property": "relaxed structure and formation energy", "method": {"name": "r²SCAN+U (U = 1 eV on V)", "program": "dft", "known_error": "On oxides and halides with a U in our tests, it missed measured formation enthalpies by 0.03 eV per atom and volumes by 1% on average. Its competing phases and elements may have used any of our builds. Put on one zero, their energies agreed within 0.13 meV per atom in nine of ten, but about one magnetic run in fifty ended in another state."}, "notes": ["The hull is built from a list of measured and predicted phases of these elements, in the same method. Most of those were relaxed by a learned potential and then loosely by DFT, which in a few left the potential's cell as it was.", "The energies of the metals with a U, and of O₂, F₂ and Cl₂, each have a shift that is fitted to measured formation enthalpies.", "The formation energy leaves out zero-point energy, which matters with so much hydrogen.", "A label such as H1 counts that element's sites, in the structure's order.", "The formation energy is relative to V's fitted energy, H₂ molecules, black P (measured enthalpies usually start from red P or else from white P, which lies higher) and O₂'s fitted energy.", "Our list of phases has no other structure of this formula, so none was compared.", "In our tests on oxides, the gap in r²SCAN with a U missed measured ones by 0.5 eV on average, and was about as often too wide as too narrow.", "r²SCAN+U can choose the wrong magnetic order, or give one to a crystal that really has none."], "caution": "Some of these results are doubtful; see the notes after them.", "values": {"formation_energy_eV_per_atom": -1.851, "energy_above_hull_meV_per_atom": 5, "band_gap_eV": 1.45, "gap_is_direct": true, "least_direct_gap_eV": 1.45, "density_g_per_cm3": 2.67, "volume_Å3_per_atom": 9.42, "magnetic_order": "ferromagnetic", "kind_of_order_is_decided_in_this_method": true, "net_moment_μB_per_formula_unit": 2.0, "dimensions_of_bonding": 3, "is_polar": false, "nearest_neighbours_Å": {"H–O": 0.98, "P–O": 1.54, "V–O": 1.97}, "neighbours": {"V": "6 O at 1.97 to 2.08 Å [VO₆ octahedron, angles 86 to 96°]", "H1, H2 and H4": "1 O at 0.99 Å, facing 1 O at 1.61 to 1.74 Å (O–H···O 155 to 164°)", "H3": "1 O at 0.98 Å, facing 1 O at 1.76 Å (O–H···O 158°)", "P": "4 O (2 at 1.54 and 2 at 1.55 Å)", "O1, O2, O4 and O6": "1 P at 1.54 to 1.55 Å and 1 V at 1.97 to 2.08 Å (P–O–V 138 to 143°)", "O3 and O5": "2 H at 0.98 to 0.99 Å (106 to 107° apart) and 1 V at 1.99 to 2.04 Å"}, "lowest_mixture_of_other_formulas": [{"formula": "VPO4·H2O", "space_group": "C2/c", "share_of_atoms": 0.75, "formation_energy_eV_per_atom": -2.11, "structure_is_by_analogy": true}, {"formula": "H2O", "space_group": "Cmc2_1", "share_of_atoms": 0.25, "formation_energy_eV_per_atom": -1.094, "structure_is_from": "the Materials Project"}], "energy_above_that_mixture_meV_per_atom": 5}, "structure": {"cell": {"a": 5.266, "b": 10.021, "c": 9.81, "beta": 119.1}, "sites": [["V", "4e", 0.1261, 0.1731, 0.2183], ["H", "4e", 0.0979, 0.0374, 0.7435], ["H", "4e", 0.361, 0.1568, 0.5297], ["H", "4e", 0.3628, 0.5606, 0.2918], ["H", "4e", 0.4073, 0.6921, 0.0229], ["P", "4e", 0.2609, 0.6413, 0.6718], ["O", "4e", 0.0511, 0.6713, 0.7367], ["O", "4e", 0.1488, 0.7027, 0.5091], ["O", "4e", 0.1505, 0.5574, 0.243], ["O", "4e", 0.2835, 0.012, 0.1646], ["O", "4e", 0.4056, 0.1458, 0.4437], ["O", "4e", 0.4393, 0.2011, 0.7177]], "relaxed_in": "r²SCAN+U (U = 1 eV on V)", "before_relaxation": {"source": "a calculated one from the Materials Project", "space_group": "P2_1/c", "cell": {"a": 5.34, "b": 9.981, "c": 10.195, "beta": 119.97}, "sites": [["V", "4e", 0.1052, 0.1766, 0.1974], ["H", "4e", 0.117, 0.0389, 0.7756], ["H", "4e", 0.2905, 0.1579, 0.5006], ["H", "4e", 0.4031, 0.5566, 0.3314], ["H", "4e", 0.4397, 0.6646, 0.0244], ["P", "4e", 0.271, 0.6438, 0.6801], ["O", "4e", 0.086, 0.6655, 0.7583], ["O", "4e", 0.1389, 0.7193, 0.5274], ["O", "4e", 0.1972, 0.5544, 0.3071], ["O", "4e", 0.2854, 0.01, 0.1578], ["O", "4e", 0.3546, 0.1379, 0.4274], ["O", "4e", 0.4196, 0.1975, 0.7134]]}}, "notes_on_the_results": {"notes": ["DFT reaches this structure both by itself and after a learned potential has taken the relaxation's first steps. No distortion of lower symmetry was looked for, except any that an order of spins or orbitals brings, so the crystal may be unstable against one.", "The crystal's relaxation moved far from the starting structure.", "Through its 6 O, V shares corners with 4 P. Through its 4 O, P shares corners with 4 V.", "Occupations of the d shells' natural orbitals, out of 1 for each spin, with U = 1 eV on V: V, majority 0.99 × 2, 0.24, 0.20, 0.13 and minority 0.20, 0.18, 0.09, 0.06, 0.05.", "The electrons with a U may settle in several states, and this is the lowest that a search found in this cell.", "The band gap is direct, at Γ. Both edges of the gap belong to the majority spin."]}, "run_times": {"relaxation_and_ground_state": ["The learned potential PET-OMat, first guess at the structure, which DFT may not use (48 atoms): 12 s on 4 vCPUs (Intel Xeon).", "r²SCAN+U single point, 25 runs: from 9 s (48 atoms, 24 k-points, light settings) to 2.0 min (48 atoms, 84 k-points, spin-polarised) on 16 vCPUs (AMD EPYC), summing to 12 min.", "r²SCAN+U search for the lowest filling of the orbitals, 3 runs (48 atoms, 6 k-points, spin-polarised, light settings): 40 s to 3.1 min each on 4 vCPUs (AMD EPYC), summing to 5.3 min.", "r²SCAN+U relaxation, 2 runs (48 atoms, spin-polarised): 39 s (24 k-points, 7 steps) and 86 s (16 k-points, 14 steps) on 16 vCPUs (AMD EPYC).", "r²SCAN+U single point with band energies, 2 runs (48 atoms, 84 k-points, spin-polarised): 30 s (bands at 5 k-points) and 65 s (bands at 69 k-points) on 16 vCPUs (AMD EPYC).", "Together these used 4.5 vCPU-hours."]}}